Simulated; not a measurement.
{"title": "Rh dissolved in TaSi₂", "series": ["Guests in TaSi₂, between the sites", "Guests in TaSi₂, on the Si site", "Guests in TaSi₂, on the Ta site", "Rh in silicides, between the sites", "Rh in silicides, on a metal's site", "Rh in silicides, on a non-metal's site"], "method": "Plane-wave PAW DFT in our DFT code, in a neutral periodic cell of the ideal crystal, of fixed size, at 0 K, with no zero-point energy or spin–orbit coupling. The learned potential PET-OMat-S 1.0 proposed starting structures, and gives none of the values. r²SCAN relaxed them with quicker settings: a 2×2×2 k-mesh, a smearing of 0.2 eV, coarser grids, larger cores for a host's late metals, and plane waves that fade out around 390 eV. r²SCAN's energies are single points at those structures, on a 5×5×5 mesh (interpolated from a coarser one) with that cutoff at 450 eV and a search for lower electronic and magnetic states, and are extrapolated from a smearing of 0.1 eV to none. PBEsol, RPBE and optB86b-vdW gave single points on the coarse mesh, with spin only where r²SCAN has moments and with those structures stretched to each one's own lattice, and take r²SCAN's correction for the mesh. Tantalum has 13 valence electrons.", "definitions": "A solution energy is that of putting one guest atom in the crystal, and is positive where that costs energy. The guest comes from face-centred cubic Rh. A removed host atom goes to a reservoir at either of two limits. Each is where the host meets that pure element (body-centred cubic Ta; diamond-cubic Si) or, if that comes first, where the other element's vacancies cost nothing. Each method has its own limits, which are named as in r²SCAN. These are outer bounds, which ignore antisites, the host's other compounds and any that the guest would form. A relaxation volume is by how much the defect would swell the crystal at a fixed shape (which the bulk modulus also assumes), from the cell's pressure. The strain energy is roughly what that swelling would take off the solution energy, and hasn't been taken off. A route's highest saddle includes the making of any vacancy, and so is its activation energy in equilibrium, along its easiest direction. Routes and sites that aren't listed aren't compared, and may be lower.", "known_errors": "These solution energies haven't been checked against measurements. Interstitials' barriers in compounds haven't been checked against measurements. In compounds, activation energies were on average 51% off the measured ones, and 9 of 10 were too high. That misses our mark for the values. In tests, a final mesh 1.6 times as dense moved 9 solution energies by 0.03 eV on average (0.9% of their size, and 0.06 eV at most). Cells of twice the size moved 15 solution energies by 0.05 eV on average (1.4% of their size, and 0.19 eV at most). VASP in our DFT code's place moved 9 solution energies by 0.01 eV on average (0.3% of their size, and 0.03 eV at most).", "doubts": ["Some of these results are doubtful; see the notes after them."], "host": {"name": "TaSi₂", "structure": "CrSi₂ type", "space_group": "P6_222 (180)", "r²SCAN lattice constants, Å": [4.777, 4.777, 6.556], "r²SCAN bulk modulus, GPa": 196, "supercell": "162 sites, at least 13.11 Å from their images", "formation energy, eV per atom": {"r²SCAN": -0.46, "PBEsol": -0.58, "RPBE": -0.44, "optB86b-vdW": -0.45}, "r²SCAN mean Bader charges, e": {"Ta": 0.94, "Si": -0.47}, "r²SCAN chemical potentials, in eV from the pure elements'": {"Ta-rich": {"Ta": 0.0, "Si": -0.69}, "Si-rich": {"Ta": -1.38, "Si": 0.0}}}, "sites": {"on the Ta site": {"solution energy, eV": {"against pure Ta": {"r²SCAN": 1.07, "PBEsol": 0.91, "RPBE": 0.89, "optB86b-vdW": 0.94}, "Ta-rich": {"r²SCAN": 1.07, "PBEsol": 0.91, "RPBE": 0.89, "optB86b-vdW": 0.94}, "Si-rich": {"r²SCAN": -0.31, "PBEsol": -0.84, "RPBE": -0.44, "optB86b-vdW": -0.42}}, "agreement": "r²SCAN, PBEsol, RPBE and optB86b-vdW put its value against pure Ta from 0.89 to 1.07 eV, a spread of 17% of r²SCAN's value.", "in r²SCAN": {"guest's nearest atoms' distances, Å": {"Si": [2.57, 2.57, 2.58, 2.58, 2.73, 2.73, 2.73, 2.73, 2.89, 2.89], "Ta": [3.24, 3.25, 3.25, 3.25]}, "guest's Bader charge, e": -0.66, "guest's Bader volume, Å³": 16.8, "guest's moment, μB": 0.0, "relaxation volume, Å³": -3.7, "those distances in the perfect crystal, Å": {"Si": [2.6, 2.6, 2.6, 2.6, 2.72, 2.72, 2.72, 2.72, 2.83, 2.83], "Ta": [3.24, 3.24, 3.24, 3.24]}, "guest's distance from the site, Å": 0.0, "largest move of a host atom, Å": 0.07, "strain energy of the fixed cell, eV": 0.0, "atoms around the guest (x y z from it, Å)": "Si 1.21 -0.63 -2.19; Si -1.20 0.63 -2.19; Si -1.20 -0.63 2.19; Si 1.20 0.63 2.19; Si 2.38 -1.32 0.02; Si -2.38 1.33 0.02; Si -2.38 -1.33 -0.02; Si 2.38 1.33 -0.02; Si 0.00 -2.89 0.00; Si 0.00 2.89 0.00; Ta -1.20 -2.07 -2.19; Ta 1.20 2.07 -2.19; Ta 1.20 -2.07 2.19; Ta -1.20 2.07 2.19"}}, "on the Si site": {"solution energy, eV": {"against pure Si": {"r²SCAN": 0.68, "PBEsol": 0.82, "RPBE": 0.52, "optB86b-vdW": 0.62}, "Ta-rich": {"r²SCAN": -0.01, "PBEsol": -0.06, "RPBE": -0.15, "optB86b-vdW": -0.06}, "Si-rich": {"r²SCAN": 0.68, "PBEsol": 0.82, "RPBE": 0.52, "optB86b-vdW": 0.62}}, "agreement": "r²SCAN, PBEsol, RPBE and optB86b-vdW put its value against pure Si from 0.52 to 0.82 eV, a spread of 44% of r²SCAN's value.", "in r²SCAN": {"guest's nearest atoms' distances, Å": {"Si": [2.49, 2.49, 2.54, 2.66, 2.67, 3.16, 3.16], "Ta": [2.68, 2.69, 2.79, 2.8, 2.87]}, "guest's Bader charge, e": -0.96, "guest's Bader volume, Å³": 16.2, "guest's moment, μB": 0.0, "relaxation volume, Å³": 4.5, "those distances in the perfect crystal, Å": {"Si": [2.55, 2.55, 2.62, 2.83, 2.83, 3.15, 3.15], "Ta": [2.6, 2.6, 2.72, 2.72, 2.83]}, "guest's distance from the site, Å": 0.04, "largest move of a host atom, Å": 0.14, "strain energy of the fixed cell, eV": 0.01, "atoms around the guest (x y z from it, Å)": "Si -1.13 0.61 2.13; Si -0.03 -1.30 -2.13; Si -2.20 -1.27 0.00; Si 0.08 2.66 0.02; Si 2.35 -1.26 -0.02; Ta 0.02 1.42 -2.28; Ta 1.24 -0.70 2.28; Ta -2.42 1.40 -0.01; Ta 0.01 -2.80 0.01; Ta 2.48 1.43 0.00; Si -2.29 -0.03 -2.18; Si -1.16 -1.97 2.18; Si 1.22 2.11 2.18; Si 2.44 0.00 -2.18"}}, "added, as an interstitial": {"solution energy, eV": {"r²SCAN": 2.23, "PBEsol": 2.29, "RPBE": 2.08, "optB86b-vdW": 2.15}, "agreement": "r²SCAN, PBEsol, RPBE and optB86b-vdW put it from 2.08 to 2.29 eV, a spread of 9% of r²SCAN's value.", "in r²SCAN": {"form": "The guest lies off the sites, 1.78 Å from the nearest.", "guest's nearest atoms' distances, Å": {"Si": [2.19, 2.19, 2.19, 2.19], "Ta": [2.74, 2.74, 2.74, 2.74]}, "guest's Bader charge, e": -2.57, "guest's Bader volume, Å³": 19.2, "guest's moment, μB": 0.0, "relaxation volume, Å³": 21.2, "atoms around the guest (x y z from it, Å)": "Si -1.52 -0.84 -1.33; Si 1.52 0.84 -1.33; Si 1.52 -0.83 1.33; Si -1.52 0.83 1.33; Ta 1.28 -2.16 -1.10; Ta -1.28 2.16 -1.10; Ta 1.27 2.16 1.11; Ta -1.27 -2.16 1.11; Ta 0.00 0.00 -3.26; Ta 0.00 0.00 3.27", "strain energy of the fixed cell, eV": 0.12}}}, "compared": {"Ta-rich": {"lowest of these sites": {"r²SCAN": "Si site", "PBEsol": "Si site", "RPBE": "Si site", "optB86b-vdW": "Si site"}, "each route's highest saddle over the guest on its lowest site, eV": {"as an interstitial": {"r²SCAN": 4.16, "PBEsol": 4.2, "RPBE": 4.04, "optB86b-vdW": 4.06}, "by Ta vacancies": {"r²SCAN": 9.78, "PBEsol": 9.52, "RPBE": 9.0, "optB86b-vdW": 9.14}, "by Si vacancies": {"r²SCAN": 1.99, "PBEsol": 2.14, "RPBE": 1.78, "optB86b-vdW": 1.9}}, "lowest of these routes": {"r²SCAN": "by Si vacancies", "PBEsol": "by Si vacancies", "RPBE": "by Si vacancies", "optB86b-vdW": "by Si vacancies"}}, "Si-rich": {"lowest of these sites": {"r²SCAN": "Ta site", "PBEsol": "Ta site", "RPBE": "Ta site", "optB86b-vdW": "Ta site"}, "each route's highest saddle over the guest on its lowest site, eV": {"as an interstitial": {"r²SCAN": 4.46, "PBEsol": 4.98, "RPBE": 4.34, "optB86b-vdW": 4.42}, "by Ta vacancies": {"r²SCAN": 7.31, "PBEsol": 6.81, "RPBE": 6.63, "optB86b-vdW": 6.77}, "by Si vacancies": {"r²SCAN": 3.67, "PBEsol": 4.67, "RPBE": 3.42, "optB86b-vdW": 3.62}}, "lowest of these routes": {"r²SCAN": "by Si vacancies", "PBEsol": "by Si vacancies", "RPBE": "by Si vacancies", "optB86b-vdW": "by Si vacancies"}}}, "notes_on_the_results": {"doubts": ["The route by Ta vacancies has doubts, which its own record lists."]}, "run_times": ["r²SCAN relaxation of the perfect supercell, in our DFT code (162 atoms): 145 s on 16 vCPUs (AMD EPYC).", "r²SCAN single points at the full cutoff, on the fine mesh with a search for lower electronic states, and on the coarse mesh, in our DFT code, 6 runs (162 to 163 atoms): 402 to 802 s each on 32 vCPUs (AMD EPYC, AMD EPYC 9755).", "single points in PBEsol, RPBE, optB86b-vdW, in our DFT code, 4 runs (162 to 163 atoms): 154 to 1,725 s each on 8 vCPUs (AMD EPYC, Intel Xeon).", "relaxations of a reference crystal or molecule in each functional, in our DFT code, 8 runs (1 to 9 atoms): 5 to 46 s each on 8 vCPUs (AMD EPYC).", "a search for single sites' forms with the learned potential PET-OMat-S 1.0, which only proposes structures, 2 runs (162 atoms): 88 to 91 s each on 4 vCPUs (AMD EPYC).", "r²SCAN relaxations of one site, in our DFT code, 2 runs (162 atoms): 210 to 410 s each on 8 vCPUs (AMD EPYC).", "a search for forms and paths with the learned potential PET-OMat-S 1.0, which only proposes structures (163 atoms): 900 s on 8 vCPUs (Intel Xeon).", "a stretch of the search for the lowest path, which is many r²SCAN relaxations and elastic bands, in our DFT code, 2 runs (163 atoms): 1,219 to 3,357 s each on 16 vCPUs (AMD EPYC, Intel Xeon)."]}